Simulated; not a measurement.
{"material": "amorphous SiO₂/largely crystalline HfO₂ with an oxide layer of 50% La and 50% Mg", "family": "dipole layers between amorphous silica and largely crystalline hafnia", "design": {"dopant": "La", "codopant": "Mg", "share": 50}, "added_cations_1e14_per_cm2": {"La": 3.63, "Mg": 3.63}, "method": "Learned potentials made this structure. NEP89 quenched the two films, and PET-MAD relaxed them, and then, with every mass set to 25 u, melted the middle of the stack at 5000 K, held it at 3200 K for 4.5 ps, cooled it to 1400 K in 9 ps and then to 100 K, and relaxed it. r²SCAN at 500 eV (PAW, Γ point, dipole correction) then relaxed it for up to 12 steps, towards 0.12 eV/Å. Atoms tagged 0 stayed where the potentials put them, and those tagged 2 moved as one body. The undoped stacks' and crystalline oxides' values were calculated beforehand in the DFT code, with the same PAW files. A threshold shift is the vacuum step of a blank, which is the same stack with a layer of HfO₂, less this stack's.", "check_against_measurements": "This method missed its check: for six elements, differences between mean shifts were 0.32 V off, where 0.25 was allowed and predicting no change gives 0.44. That supports a large change's direction, and not its size. The other quantities are unchecked.", "limits": "There is no silicon channel, gate metal or fixed charge, and the layer was put at the interface by hand. The potentials have no explicit long-range electrostatics. PET-MAD's energies favour large dipoles more than r²SCAN's do, so it probably exaggerates differences between layers. The slab's free faces can set its gap. The melt's height is fixed by an assumed volume for each oxide, which the added thickness mostly repeats.", "note": "This is one small glass. Its step scatters from glass to glass by 0.6 to 1.2 V, depending on the layer, so only the mean of many is a prediction. A state's shares are as the DFT code divides it among the atoms, and another division would give other shares.", "zero_of_the_shifts": "The blank only adds HfO₂ to HfO₂, which should shift nothing, yet its vacuum step lies 0.26 ± 0.05 V from that of the stack with no layer, for an unknown cause. So the zero of these shifts is unsure by about that much, and those from the blank were mostly more negative than the measured ones.", "threshold_shift_of_all_cells_V": {"mean": -0.512, "standard_error": 0.077, "cells": 128, "mean_from_the_stack_with_no_layer": -0.247}, "r2SCAN": {"vacuum_step_hafnia_less_silica_eV": 0.096, "slab_gap_eV": 3.742, "highest_filled_state_shares": {"O": 0.95, "Si": 0.0, "Hf": 0.05, "Mg": 0.0, "La": 0.0}, "lowest_empty_state_shares": {"O": 0.58, "Si": 0.27, "Hf": 0.04, "Mg": 0.02, "La": 0.08}, "threshold_shift_V": -1.736, "largest_force_left_eV_per_angstrom": 0.203, "dopants": {"La": {"effective_coordination_number": 5.5, "oxygen_bond_angstrom": 2.45, "share_of_its_oxygens_on_Si": 0.43, "share_of_its_oxygens_on_Hf": 0.71}, "Mg": {"effective_coordination_number": 4.34, "oxygen_bond_angstrom": 2.016, "share_of_its_oxygens_on_Si": 0.73, "share_of_its_oxygens_on_Hf": 0.47}}, "Si_O_Si_bridges": 39, "oxygens_on_one_Si": 17, "O_O_bonds": 0}, "HSE06_on_that_structure": {"vacuum_step_hafnia_less_silica_eV": 0.021, "slab_gap_eV": 4.823}, "structure_from_the_learned_potentials": {"cell_angstrom": [10.5, 10.5, 29.0], "elements": "O O Si O Si O Si O O O O Si O Si O O Si O O O O O O Si O O O O Si O O O Si Si Si O O Si O O Si O Si O O Si Si O O Si O Si Si O Si Si O O O O O O O O O O O Si O O Si Si O O Hf Hf O O O Hf Hf O O O O Hf Hf O Hf O Hf Hf O O O O O O O Hf Hf O O O O O O O O O Hf Hf O O O Hf Hf O O Hf O Hf O O O O Hf O Hf Hf O Hf Hf O O O O O Hf O Hf O O O O Mg O O La La O La Mg O Mg O O O O O La Mg", "tags": "000011001110110101010000001100001000010110110011101011110100011001001010111221221112122122212111212211112111122112121222212221112221122212121221111111111111111111", "positions_angstrom": [[2.664, 7.051, 7.611], [5.564, 3.476, 8.082], [6.219, 0.589, 7.112], [2.446, 10.055, 9.022], [5.636, 2.572, 11.546], [6.195, 1.283, 10.609], [6.163, 3.412, 6.582], [1.375, 8.033, 5.578], [9.114, 8.671, 15.064], [6.735, 6.489, 10.251], [0.281, 7.483, 12.354], [8.824, 4.387, 7.4], [4.803, 1.939, 12.81], [8.317, 9.943, 14.422], [7.292, 1.156, 8.224], [5.116, 5.496, 12.298], [5.41, 6.345, 6.088], [4.188, 6.927, 10.049], [6.736, 7.254, 5.779], [0.088, 9.398, 10.422], [0.376, 8.959, 7.83], [8.032, 5.595, 8.08], [9.531, 3.603, 8.64], [0.558, 3.048, 8.662], [3.46, 4.846, 8.661], [6.916, 9.828, 6.378], [10.027, 8.484, 18.06], [6.921, 3.287, 12.135], [0.179, 8.973, 6.231], [4.008, 6.889, 5.394], [3.392, 2.081, 8.682], [5.607, 4.732, 5.765], [1.184, 2.915, 11.754], [7.649, 8.38, 6.57], [3.836, 6.4, 8.538], [9.908, 4.815, 6.259], [5.872, 1.86, 6.115], [10.377, 4.247, 14.035], [5.21, 6.528, 7.687], [1.382, 7.551, 9.842], [4.102, 7.565, 16.156], [7.77, 8.082, 8.18], [5.37, 6.657, 11.18], [9.258, 7.019, 10.112], [9.162, 8.438, 5.932], [3.307, 0.58, 8.06], [7.92, 6.795, 9.188], [10.46, 3.702, 12.492], [2.577, 3.418, 12.379], [0.934, 4.253, 6.154], [2.464, 7.336, 16.057], [4.21, 3.451, 8.946], [7.54, 1.284, 9.782], [9.298, 10.428, 13.273], [1.197, 9.052, 9.195], [6.036, 7.974, 13.713], [0.987, 2.714, 5.532], [4.694, 3.379, 10.492], [1.383, 4.032, 7.683], [1.86, 5.415, 5.521], [4.829, 0.07, 7.808], [1.104, 3.12, 10.151], [8.948, 1.263, 10.367], [2.594, 0.757, 6.605], [7.766, 3.491, 6.6], [1.213, 1.33, 12.091], [0.278, 0.039, 5.725], [2.464, 6.873, 5.991], [5.605, 7.976, 12.13], [0.528, 1.597, 7.914], [0.048, 7.709, 10.818], [1.073, 1.298, 6.384], [4.848, 6.276, 16.752], [2.411, 3.147, 18.965], [9.212, 5.138, 19.228], [2.461, 8.758, 23.185], [0.99, 8.761, 21.791], [5.336, 0.491, 15.476], [8.961, 8.769, 21.584], [2.463, 1.756, 23.184], [7.972, 8.488, 18.722], [6.772, 3.455, 14.92], [7.85, 6.617, 19.434], [1.315, 0.01, 23.606], [9.951, 3.043, 15.09], [2.462, 5.254, 23.182], [10.378, 3.508, 22.069], [1.357, 4.698, 14.573], [7.715, 5.26, 23.169], [3.76, 7.007, 23.555], [5.125, 7.009, 22.079], [3.925, 1.965, 19.485], [3.758, 0.007, 23.56], [7.074, 2.214, 17.653], [0.0, 6.824, 16.052], [6.858, 9.374, 13.889], [8.962, 1.759, 21.587], [7.876, 0.668, 15.468], [0.993, 5.257, 21.786], [5.122, 0.008, 22.082], [1.768, 4.922, 19.773], [8.337, 5.01, 17.055], [5.063, 7.142, 19.927], [0.236, 6.538, 19.857], [3.707, 8.762, 21.599], [7.867, 3.715, 19.538], [10.451, 3.637, 20.026], [5.058, 3.457, 19.919], [4.466, 0.049, 20.048], [6.237, 8.76, 21.786], [5.126, 3.508, 22.079], [0.584, 10.114, 18.402], [9.738, 2.371, 17.661], [6.239, 1.757, 21.792], [0.576, 5.046, 17.982], [10.38, 7.009, 22.068], [4.174, 8.762, 19.228], [9.012, 7.012, 23.537], [6.569, 0.006, 23.604], [7.714, 8.76, 23.171], [8.965, 5.261, 21.584], [6.403, 0.411, 17.218], [1.315, 3.509, 23.606], [9.01, 0.011, 23.547], [3.711, 1.755, 21.598], [2.07, 8.859, 18.768], [3.406, 0.419, 15.984], [1.637, 0.688, 17.094], [7.716, 1.758, 23.175], [10.377, 0.011, 22.072], [3.759, 3.504, 23.555], [8.554, 6.718, 15.665], [8.785, 1.915, 19.329], [6.239, 5.26, 21.785], [6.57, 3.512, 23.6], [1.317, 7.006, 23.6], [2.761, 6.229, 18.74], [9.01, 3.51, 23.54], [1.136, 7.046, 17.759], [3.711, 5.255, 21.599], [8.227, 3.134, 16.251], [0.993, 1.76, 21.79], [6.571, 7.01, 23.599], [10.408, 0.502, 19.949], [4.135, 8.974, 17.028], [10.074, 0.4, 11.643], [4.666, 7.871, 14.625], [7.012, 6.733, 14.153], [3.66, 4.44, 13.952], [5.871, 5.36, 18.693], [7.515, 7.758, 16.996], [0.906, 8.369, 14.362], [7.188, 4.79, 13.362], [2.508, 10.161, 14.373], [2.863, 1.346, 13.241], [8.274, 0.083, 18.474], [3.063, 2.284, 15.139], [9.091, 5.246, 14.134], [4.501, 1.212, 17.728], [6.122, 9.334, 18.581], [1.265, 3.1, 16.707], [6.24, 1.664, 14.219]]}, "structure_after_r2SCAN": {"cell_angstrom": [10.5, 10.5, 29.0], "elements": "O O Si O Si O Si O O O O Si O Si O O Si O O O O O O Si O O O O Si O O O Si Si Si O O Si O O Si O Si O O Si Si O O Si O Si Si O Si Si O O O O O O O O O O O Si O O Si Si O O Hf Hf O O O Hf Hf O O O O Hf Hf O Hf O Hf Hf O O O O O O O Hf Hf O O O O O O O O O Hf Hf O O O Hf Hf O O Hf O Hf O O O O Hf O Hf Hf O Hf Hf O O O O O Hf O Hf O O O O Mg O O La La O La Mg O Mg O O O O O La Mg", "tags": "000011001110110101010000001100001000010110110011101011110100011001001010111221221112122122212111212211112111122112121222212221112221122212121221111111111111111111", "positions_angstrom": [[2.664, 7.051, 7.611], [5.564, 3.476, 8.082], [6.219, 0.589, 7.112], [2.446, 10.055, 9.022], [5.578, 2.577, 11.507], [6.14, 1.306, 10.548], [6.163, 3.412, 6.582], [1.375, 8.033, 5.578], [8.795, 8.984, 15.138], [6.724, 6.523, 10.222], [0.224, 7.493, 12.336], [8.824, 4.387, 7.4], [4.706, 1.911, 12.689], [8.176, 10.187, 14.257], [7.292, 1.156, 8.224], [5.172, 5.602, 12.267], [5.41, 6.345, 6.088], [4.155, 6.96, 10.021], [6.736, 7.254, 5.779], [0.097, 9.428, 10.416], [0.376, 8.959, 7.83], [8.032, 5.595, 8.08], [9.531, 3.603, 8.64], [0.558, 3.048, 8.662], [3.46, 4.846, 8.661], [6.916, 9.828, 6.378], [9.682, 8.581, 17.87], [6.862, 3.27, 12.121], [0.179, 8.973, 6.231], [4.008, 6.889, 5.394], [3.392, 2.081, 8.682], [5.607, 4.732, 5.765], [1.15, 3.132, 11.732], [7.649, 8.38, 6.57], [3.836, 6.4, 8.538], [9.908, 4.815, 6.259], [5.872, 1.86, 6.115], [10.206, 4.477, 13.875], [5.21, 6.528, 7.687], [1.37, 7.559, 9.838], [3.86, 7.712, 15.859], [7.77, 8.082, 8.18], [5.356, 6.743, 11.132], [9.257, 7.035, 10.075], [9.162, 8.438, 5.932], [3.307, 0.58, 8.06], [7.921, 6.798, 9.178], [10.392, 3.977, 12.322], [2.539, 3.62, 12.367], [0.934, 4.253, 6.154], [2.222, 7.615, 15.747], [4.21, 3.451, 8.946], [7.509, 1.298, 9.781], [9.356, 10.413, 13.197], [1.194, 9.056, 9.195], [5.92, 8.243, 13.532], [0.987, 2.714, 5.532], [4.677, 3.436, 10.478], [1.383, 4.032, 7.683], [1.86, 5.415, 5.521], [4.829, 0.07, 7.808], [1.154, 3.203, 10.111], [8.922, 1.317, 10.343], [2.594, 0.757, 6.605], [7.766, 3.491, 6.6], [1.115, 1.551, 12.08], [0.278, 0.039, 5.725], [2.464, 6.873, 5.991], [5.508, 8.139, 11.952], [0.528, 1.597, 7.914], [0.03, 7.722, 10.804], [1.073, 1.298, 6.384], [4.435, 6.241, 16.235], [2.246, 3.449, 18.642], [9.021, 5.336, 18.941], [2.235, 8.945, 22.863], [0.765, 8.948, 21.469], [5.198, 0.549, 15.314], [8.736, 8.956, 21.262], [2.237, 1.944, 22.862], [7.678, 8.627, 18.557], [6.481, 3.686, 14.792], [7.626, 6.759, 19.237], [1.089, 0.197, 23.283], [9.742, 3.215, 14.836], [2.236, 5.442, 22.86], [10.153, 3.695, 21.747], [1.171, 4.867, 14.492], [7.49, 5.447, 22.847], [3.534, 7.194, 23.233], [4.899, 7.196, 21.757], [3.658, 2.164, 19.201], [3.533, 0.195, 23.238], [6.927, 2.376, 17.45], [-0.226, 7.099, 15.792], [6.76, 9.652, 13.594], [8.736, 1.946, 21.265], [7.73, 1.028, 15.119], [0.768, 5.444, 21.464], [4.897, 0.196, 21.76], [1.595, 5.206, 19.481], [8.176, 5.179, 16.834], [4.882, 7.337, 19.601], [0.022, 6.733, 19.584], [3.482, 8.95, 21.277], [7.661, 3.924, 19.246], [10.236, 3.81, 19.7], [4.853, 3.62, 19.6], [4.116, 0.217, 19.731], [6.011, 8.947, 21.464], [4.9, 3.695, 21.756], [0.092, 10.371, 17.988], [9.549, 2.479, 17.375], [6.014, 1.944, 21.47], [0.44, 5.297, 17.699], [10.155, 7.196, 21.746], [3.817, 8.904, 18.979], [8.786, 7.199, 23.215], [6.343, 0.194, 23.282], [7.488, 8.947, 22.848], [8.739, 5.448, 21.262], [6.204, 0.579, 17.048], [1.089, 3.696, 23.284], [8.785, 0.199, 23.225], [3.485, 1.943, 21.276], [1.677, 9.156, 18.376], [3.235, 0.577, 15.819], [1.408, 0.858, 16.796], [7.491, 1.945, 22.853], [10.151, 0.199, 21.75], [3.534, 3.691, 23.232], [8.318, 6.931, 15.522], [8.562, 2.139, 19.063], [6.014, 5.447, 21.462], [6.344, 3.699, 23.278], [1.092, 7.193, 23.278], [2.561, 6.633, 18.56], [8.784, 3.697, 23.218], [0.881, 7.335, 17.507], [3.485, 5.442, 21.276], [8.036, 3.292, 15.997], [0.767, 1.947, 21.468], [6.345, 7.198, 23.276], [10.203, 0.694, 19.642], [3.97, 9.031, 16.85], [10.095, 0.511, 11.584], [4.543, 8.159, 14.414], [6.899, 7.021, 13.986], [3.575, 4.673, 14.06], [5.706, 5.541, 18.393], [7.121, 7.774, 16.882], [0.639, 8.725, 14.22], [6.995, 4.943, 13.199], [2.403, 10.357, 14.178], [2.799, 1.545, 13.127], [8.172, 0.215, 18.127], [3.0, 2.471, 15.028], [8.886, 5.434, 13.968], [4.336, 1.417, 17.488], [5.903, 9.604, 18.43], [1.065, 3.272, 16.486], [6.08, 1.819, 14.106]]}, "run_times": ["melt and quench of 2 cells with the learned potential PET-MAD, 64 runs (162 atoms): 2,331 to 4,431 s each on 4 vCPUs (AMD EPYC, Intel Xeon).", "r²SCAN relaxation, 128 runs (162 atoms): 132 to 919 s each on 16 vCPUs (AMD EPYC, Intel Xeon).", "HSE06 single point, 4 runs (162 atoms): 407 to 680 s each on 16 vCPUs (AMD EPYC, Intel Xeon)."]}